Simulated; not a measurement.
{"formula": "CoPdZn2", "space_group": "P4/mmm", "property": "magnetocrystalline anisotropy and orbital moments", "method": {"name": "r²SCAN with spin–orbit coupling, in the projected form, by second variation, summed by tetrahedra", "program": "dft", "known_error": "On 20 ferromagnetic metals in our tests, given their measured structures and orders, it had the measured easy direction for 16 and the anisotropy constant within a factor of two for 10, but another order can reverse its sign. r²SCAN has no unique form for spins that can tilt. On 60 random magnets with small cells, in the DFT code but with smearing, older PAW data and coarser k-meshes, the spin–orbit part in its multicollinear form, which we trust less, differed from the projected form's by a median of 21%, and had the other sign for 6. In the projected form, second variation came within 10% of self-consistent runs for 56 of the 58 of those that had both."}, "notes": ["The anisotropy is for 0 K, and includes the dipolar energy. We haven't tested the orbital moments against measurements.", "The remaining notes are on the crystal's structure and ground state.", "r²SCAN puts the magnetic metals Cr, Fe and Co too low in energy beside many of their compounds, so one that has been made can seem unstable, most of all where that element is among its competing phases.", "r²SCAN can give a metal moments that are too large, or that the real one lacks, and can choose the wrong order."], "caution": "The crystal's structure or ground state is in some doubt; see the notes after the results.", "values": {"anisotropy_constant_MJ_per_m3": -0.68, "anisotropy_energy_meV_per_magnetic_atom": -0.22, "easy_plane_at_right_angles_to": "c", "direction_is_clear_of_the_k_point_error": true, "orbital_moments_μB": {"spins along c": {"Co": 0.062}, "spins along a": {"Co": 0.071}}}, "structure": {"cell": {"a": 3.878, "c": 3.514}, "sites": [["Co", "1a", 0, 0, 0], ["Pd", "1c", 0.5, 0.5, 0], ["Zn", "2e", 0, 0.5, 0.5]], "relaxed_in": "r²SCAN", "starting_structure": "a calculated one from the Alexandria database"}, "ground_state": {"method": "r²SCAN", "program": "dft", "energy_above_hull_meV_per_atom": 88, "magnetic_order": "antiferromagnetic"}, "notes_on_the_results": {"notes": ["In the calculated order, spins are parallel out to 3.51 Å, and opposed in half of the Co–Co pairs at 3.88 Å and in half at 5.23 Å. The real crystal's pattern can be another.", "Spin–orbit coupling is added to the collinear state by second variation. In r²SCAN the spin moments within atomic spheres are Co ±1.73 μB.", "The spins lie in the plane at right angles to c. Along c they cost 0.225 meV per magnetic atom more, so K = −0.68 MJ/m³, to within about 0.01 from the k-points and how they are summed. The order has less symmetry than the crystal, and this is for the domain whose spins are reversed by the shortest step along b and kept by that along a.", "In meV per magnetic atom, the energy along a less that along c is made of −0.225 from spin–orbit coupling in second variation with smearing, +0.000 from removing the smearing and +0.001 from the dipolar fields between the atoms (without a sample's shape). Half the change in each element's spin–orbit energy is Co −0.172, Pd −0.035, Zn −0.017. That splits what two elements cause together equally between them, and would add up to the first part if second order were exact.", "Orbital moments are means over a site's atoms, projected on orthogonalised (Löwdin) atomic orbitals, in second variation, and positive where parallel to the atom's spin.", "The dipolar part is summed over the spin density of the run without spin–orbit coupling. It leaves out each atom's field on itself, taking an atom to be all the points that lie nearest to it. With touching spheres as the atoms, it would be +0.000 meV per magnetic atom, in place of +0.001.", "In its projected form, r²SCAN sees the spin density only along the direction that is being tested, so a tilt of the spins away from that direction has no exchange field.", "The finest k-mesh has 3,920 points. The directions' energies are summed on it by tetrahedra, which have no smearing but converge more slowly with the k-mesh. The density, the spin and orbital moments and the elements' shares have a Gaussian smearing of 0.1 eV. The PAW data and the cutoff, of 561 eV, are the defaults of the DFT code.", "The remaining notes are on the crystal's structure and ground state.", "The crystal's relaxation moved far from the starting structure."]}, "run_times": {"this_property": ["r²SCAN single point (8 atoms, 490 k-points, spin-polarised): 43 s on 4 vCPUs (Intel Xeon).", "NumPy and SciPy, dipolar sum over the spin density: 5 s on 4 vCPUs (Intel Xeon).", "r²SCAN single point with force-theorem magnetic anisotropy, continued from the converged state (8 atoms, 490 k-points, 3,920-point k-mesh for the non-self-consistent bands, spin-polarised): 5.3 min on 4 vCPUs (Intel Xeon).", "Together these used 25 vCPU-minutes."]}}